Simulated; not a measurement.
{"material": "amorphous Mg₀.₈Nb₀.₂O₁.₁₁N₀.₁₂ on GaN", "family": "amorphous insulators on GaN and silicon carbide", "design": {"channel": "GaN", "host": "Mg", "guest": "Nb", "share": 0.2, "nitrogen": 0.1}, "what": "one cell of amorphous Mg₀.₈Nb₀.₂O₁.₁₁N₀.₁₂", "formula": "Mg44Nb11N7O61", "method": "Quenched from the melt with the learned potential PET-MAD, which also gave the vibrations, and relaxed with its cell in r²SCAN (our DFT code). The gap with vibrations is from one snapshot, so its difference from the gap at rest is noisy. A gap is at Γ. It passes over one filled level for every 20 anions, and up to as many empty ones that are spread over fewer than ten atoms. The optical permittivity is from r²SCAN in VASP.", "check_against_measurements": {"summary": "Barriers for holes were compared with 18 photoemission values from three groups, mostly of simple oxides on GaN. A change of insulator within one group's values was 0.63 eV off, against 1.03 eV for predicting no change, but among the metal oxides alone it was hardly better than predicting no change. Barriers for electrons failed the same check (1.6 eV off, no better than no change), and oxynitrides, the interface's own dipole and the other properties are unchecked.", "properties": {"barrier for holes": {"bar": "missed, with an error in a change of 0.63 eV, where 0.5 was allowed and predicting no change gives 1.03", "least_change_taken_as_resolved": "0.65 eV"}}, "failed": {"barrier for electrons": "an error in a change of 1.63 eV, against a bar of 0.50 and 1.60 for predicting no change"}}, "known_limit": "Against 12 measured cases on GaN and SiC, ten of this method's conduction edges were within about 0.8 eV, as often high as low. MgO's was about 3 eV too low, and that of an oxide of Al and Ti 1.5 eV too high. So a change in the barrier for electrons between insulators was no better than predicting none.", "caveats": ["By our own rule, a cell is partly crystallised if its cations' strongest Bragg peak is over half a perfect crystal's. Glassy ones have 0.15 to 0.4 of it, and some lie between.", "The hybrid's gaps of these glasses can miss those of real films by about 2 eV either way. Silica's is 9.9 eV against a measured 8.9 (Afanas'ev and Stesmans, 2000), and MgO's barriers on GaN are 2.3 eV for holes and 0.1 for electrons, against a measured 1.2 and 2.8 (Supardan and colleagues, 2019)."], "quench_ps": 14.7, "partly_crystallised": false, "density_g_cm3": 3.5, "optical_permittivity_zz": 3.511, "gap_ev": {"r2scan": 3.661, "hse06": 4.691, "dielectric_dependent_pbe0": 5.759, "dielectric_dependent_pbe0_with_vibrations": 5.265}, "cations": {"Mg": {"anions_around": 4.682, "median_bond_angstrom": 2.042}, "Nb": {"anions_around": 5.182, "median_bond_angstrom": 1.94}}, "largest_force_left_ev_angstrom": 0.031, "structure_from_learned_potential": {"lattice_angstrom": [[11.472, 0.0, 0.0], [0.0, 11.472, 0.0], [0.0, 0.0, 11.472]], "sites_fractional": [["O", 0.0562, 0.3573, 0.3487], ["Nb", 0.0842, 0.7459, 0.7421], ["O", 0.1902, 0.3818, 0.1327], ["Mg", 0.7606, 0.06, 0.6391], ["Mg", 0.458, 0.423, 0.8352], ["Mg", 0.72, 0.2719, 0.1861], ["Mg", 0.8336, 0.6122, 0.8585], ["O", 0.5903, 0.0433, 0.7261], ["N", 0.3092, 0.3296, 0.4726], ["O", 0.8902, 0.9545, 0.9868], ["Mg", 0.0797, 0.4478, 0.773], ["Mg", 0.9698, 0.2145, 0.844], ["Nb", 0.6172, 0.0211, 0.1132], ["Mg", 0.1328, 0.3063, 0.4976], ["O", 0.1196, 0.1727, 0.7601], ["O", 0.8313, 0.814, 0.8019], ["Mg", 0.2665, 0.8615, 0.8874], ["O", 0.5961, 0.31, 0.8383], ["Mg", 0.6174, 0.4633, 0.613], ["O", 0.5345, 0.7578, 0.6624], ["O", 0.3647, 0.9741, 0.5408], ["Mg", 0.6768, 0.1846, 0.9238], ["Mg", 0.3988, 0.6491, 0.6966], ["Nb", 0.8883, 0.6908, 0.215], ["Mg", 0.7022, 0.5397, 0.091], ["Mg", 0.8887, 0.1167, 0.0584], ["Mg", 0.4992, 0.7448, 0.4977], ["Nb", 0.9438, 0.2438, 0.3228], ["O", 0.3319, 0.0072, 0.8163], ["O", 0.0746, 0.3637, 0.9416], ["Nb", 0.4585, 0.0116, 0.3951], ["O", 0.5363, 0.9523, 0.2497], ["Mg", 0.5448, 0.7594, 0.2129], ["O", 0.5843, 0.4032, 0.4508], ["O", 0.7982, 0.484, 0.9653], ["O", 0.9615, 0.232, 0.5158], ["O", 0.9217, 0.3621, 0.7497], ["Mg", 0.2374, 0.7413, 0.1231], ["O", 0.7312, 0.5363, 0.7251], ["O", 0.7649, 0.0688, 0.1825], ["O", 0.6379, 0.4159, 0.1922], ["O", 0.4558, 0.4825, 0.6654], ["Mg", 0.5525, 0.2093, 0.7049], ["Mg", 0.4319, 0.2217, 0.0691], ["Mg", 0.2424, 0.8437, 0.5568], ["Mg", 0.6236, 0.5288, 0.3298], ["O", 0.8002, 0.7403, 0.5523], ["Mg", 0.6524, 0.2475, 0.4561], ["O", 0.4015, 0.406, 0.0063], ["O", 0.3347, 0.6932, 0.5102], ["O", 0.0004, 0.0916, 0.3069], ["O", 0.3129, 0.0213, 0.3095], ["O", 0.6089, 0.1948, 0.0817], ["Nb", 0.7766, 0.8345, 0.9669], ["Mg", 0.7034, 0.7191, 0.6975], ["O", 0.7598, 0.6019, 0.2409], ["Mg", 0.4959, 0.9871, 0.886], ["Mg", 0.1046, 0.4874, 0.2444], ["Mg", 0.3105, 0.3942, 0.6461], ["O", 0.4542, 0.045, 0.0559], ["O", 0.6472, 0.8472, 0.0874], ["O", 0.4369, 0.5049, 0.3096], ["N", 0.8585, 0.7153, 0.0347], ["O", 0.4357, 0.8327, 0.9313], ["O", 0.4335, 0.5932, 0.8593], ["Mg", 0.9302, 0.4059, 0.0381], ["O", 0.5905, 0.6968, 0.3693], ["O", 0.1435, 0.4433, 0.607], ["O", 0.2557, 0.4286, 0.8197], ["O", 0.0768, 0.8328, 0.8935], ["O", 0.1117, 0.8744, 0.4399], ["O", 0.9628, 0.6507, 0.3582], ["Mg", 0.4773, 0.4588, 0.1486], ["O", 0.8317, 0.4559, 0.5084], ["N", 0.5393, 0.6218, 0.0929], ["O", 0.0418, 0.6787, 0.5877], ["Mg", 0.0396, 0.0874, 0.6264], ["Mg", 0.8478, 0.9993, 0.3237], ["O", 0.2862, 0.2176, 0.9703], ["O", 0.1633, 0.1307, 0.5145], ["Mg", 0.7529, 0.3898, 0.835], ["O", 0.7816, 0.238, 0.352], ["O", 0.4107, 0.2871, 0.223], ["N", 0.7126, 0.2528, 0.6201], ["O", 0.833, 0.2384, 0.9451], ["Nb", 0.2394, 0.4457, 0.9863], ["Mg", 0.3277, 0.158, 0.5464], ["Mg", 0.898, 0.6101, 0.5119], ["O", 0.0154, 0.6079, 0.8319], ["Mg", 0.0683, 0.9275, 0.0451], ["Mg", 0.7176, 0.8188, 0.4269], ["Mg", 0.1377, 0.2354, 0.0579], ["Mg", 0.9467, 0.9454, 0.816], ["N", 0.4972, 0.1644, 0.4331], ["O", 0.1878, 0.6023, 0.34], ["O", 0.8286, 0.834, 0.2846], ["Mg", 0.1005, 0.7489, 0.3306], ["Mg", 0.3493, 0.644, 0.3402], ["O", 0.367, 0.7729, 0.2282], ["O", 0.0627, 0.7731, 0.1619], ["Mg", 0.3565, 0.9418, 0.1595], ["O", 0.236, 0.8954, 0.0532], ["N", 0.2434, 0.7504, 0.7289], ["Nb", 0.4321, 0.3449, 0.3733], ["Nb", 0.8581, 0.3285, 0.6011], ["O", 0.6606, 0.0117, 0.9486], ["Mg", 0.0369, 0.6617, 0.0073], ["Mg", 0.1537, 0.0284, 0.3806], ["O", 0.6692, 0.7088, 0.881], ["O", 0.9085, 0.2807, 0.1651], ["Nb", 0.2723, 0.1599, 0.816], ["Mg", 0.946, 0.8497, 0.5351], ["O", 0.8999, 0.0903, 0.7348], ["O", 0.041, 0.9036, 0.6719], ["Mg", 0.1756, 0.5861, 0.5149], ["Mg", 0.5065, 0.9282, 0.6386], ["Nb", 0.5194, 0.6928, 0.9484], ["O", 0.8252, 0.9769, 0.4929], ["N", 0.3734, 0.2295, 0.7081], ["O", 0.9849, 0.5453, 0.1349], ["O", 0.2101, 0.6039, 0.0203], ["O", 0.0526, 0.1011, 0.0255], ["O", 0.5697, 0.9076, 0.4764]]}, "structure_after_r2scan": {"lattice_angstrom": [[11.423, 0.098, 0.11], [0.098, 11.34, 0.087], [0.11, 0.087, 11.594]], "sites_fractional": [["O", 0.0561, 0.3604, 0.3494], ["Nb", 0.0847, 0.7441, 0.7429], ["O", 0.188, 0.3795, 0.1297], ["Mg", 0.7613, 0.0608, 0.6414], ["Mg", 0.4567, 0.4201, 0.8357], ["Mg", 0.7208, 0.2629, 0.1831], ["Mg", 0.836, 0.6135, 0.8549], ["O", 0.5908, 0.0394, 0.7254], ["N", 0.3101, 0.3336, 0.473], ["O", 0.8897, 0.9553, 0.983], ["Mg", 0.0804, 0.4448, 0.7745], ["Mg", 0.9701, 0.2108, 0.8475], ["Nb", 0.6145, 0.0197, 0.1133], ["Mg", 0.1328, 0.3093, 0.4966], ["O", 0.1205, 0.1731, 0.7576], ["O", 0.8398, 0.8098, 0.8018], ["Mg", 0.2651, 0.8589, 0.8895], ["O", 0.5956, 0.3085, 0.8377], ["Mg", 0.6191, 0.4585, 0.6136], ["O", 0.5312, 0.7559, 0.6631], ["O", 0.3613, 0.9738, 0.5419], ["Mg", 0.6753, 0.1833, 0.9242], ["Mg", 0.3995, 0.6464, 0.7039], ["Nb", 0.887, 0.6961, 0.2166], ["Mg", 0.709, 0.5413, 0.094], ["Mg", 0.8868, 0.1168, 0.056], ["Mg", 0.4968, 0.7413, 0.5006], ["Nb", 0.9454, 0.2466, 0.322], ["O", 0.3329, 0.0048, 0.8159], ["O", 0.0758, 0.367, 0.9416], ["Nb", 0.4574, 0.0109, 0.3954], ["O", 0.5396, 0.9527, 0.2523], ["Mg", 0.5463, 0.7568, 0.2124], ["O", 0.5833, 0.402, 0.4514], ["O", 0.8016, 0.4868, 0.965], ["O", 0.9598, 0.2335, 0.5157], ["O", 0.9225, 0.36, 0.7506], ["Mg", 0.2354, 0.7413, 0.1247], ["O", 0.7333, 0.5324, 0.7237], ["O", 0.7633, 0.0718, 0.1778], ["O", 0.6452, 0.413, 0.1939], ["O", 0.457, 0.481, 0.6672], ["Mg", 0.5535, 0.2086, 0.7067], ["Mg", 0.4266, 0.2223, 0.0705], ["Mg", 0.2385, 0.8444, 0.5568], ["Mg", 0.6249, 0.5261, 0.3291], ["O", 0.7981, 0.7414, 0.5533], ["Mg", 0.6549, 0.245, 0.457], ["O", 0.402, 0.4032, 0.0082], ["O", 0.3314, 0.6939, 0.5069], ["O", 0.0034, 0.0929, 0.3053], ["O", 0.3131, 0.0202, 0.3099], ["O", 0.604, 0.1946, 0.0799], ["Nb", 0.7757, 0.8364, 0.9631], ["Mg", 0.7007, 0.7155, 0.696], ["O", 0.7589, 0.6057, 0.2419], ["Mg", 0.4962, 0.9845, 0.8876], ["Mg", 0.1058, 0.4893, 0.2436], ["Mg", 0.312, 0.3946, 0.6454], ["O", 0.4528, 0.0431, 0.057], ["O", 0.6424, 0.8453, 0.0842], ["O", 0.4395, 0.5051, 0.3059], ["N", 0.8555, 0.7188, 0.0389], ["O", 0.4333, 0.8305, 0.934], ["O", 0.4391, 0.5905, 0.8627], ["Mg", 0.9342, 0.4114, 0.0405], ["O", 0.5873, 0.6948, 0.3703], ["O", 0.1431, 0.4437, 0.6089], ["O", 0.2584, 0.4302, 0.8205], ["O", 0.0785, 0.8313, 0.8943], ["O", 0.1095, 0.8753, 0.4406], ["O", 0.9607, 0.6529, 0.3584], ["Mg", 0.4827, 0.4535, 0.1477], ["O", 0.832, 0.4564, 0.5064], ["N", 0.5425, 0.6189, 0.0923], ["O", 0.042, 0.6805, 0.5892], ["Mg", 0.0401, 0.0901, 0.6262], ["Mg", 0.8424, 0.0079, 0.3267], ["O", 0.2852, 0.2162, 0.9682], ["O", 0.1644, 0.1328, 0.5137], ["Mg", 0.755, 0.3887, 0.8408], ["O", 0.7825, 0.2271, 0.3492], ["O", 0.4127, 0.2869, 0.2244], ["N", 0.7114, 0.2554, 0.6204], ["O", 0.8291, 0.2394, 0.946], ["Nb", 0.2401, 0.4467, 0.9858], ["Mg", 0.3279, 0.1585, 0.5472], ["Mg", 0.8996, 0.6112, 0.513], ["O", 0.0172, 0.6064, 0.834], ["Mg", 0.0661, 0.929, 0.0417], ["Mg", 0.7153, 0.8172, 0.4265], ["Mg", 0.1332, 0.2354, 0.0539], ["Mg", 0.9495, 0.9465, 0.8157], ["N", 0.498, 0.1633, 0.4326], ["O", 0.1888, 0.6037, 0.3372], ["O", 0.8246, 0.8403, 0.2857], ["Mg", 0.0977, 0.7517, 0.3313], ["Mg", 0.351, 0.6456, 0.3395], ["O", 0.3676, 0.7731, 0.2241], ["O", 0.0593, 0.7768, 0.1633], ["Mg", 0.3528, 0.9413, 0.1594], ["O", 0.2334, 0.898, 0.0537], ["N", 0.2434, 0.7468, 0.7297], ["Nb", 0.4335, 0.3446, 0.3731], ["Nb", 0.8575, 0.3304, 0.6042], ["O", 0.6606, 0.0098, 0.9473], ["Mg", 0.0358, 0.6659, 0.0069], ["Mg", 0.1538, 0.0305, 0.3824], ["O", 0.6712, 0.711, 0.8769], ["O", 0.9147, 0.2816, 0.1642], ["Nb", 0.2717, 0.1593, 0.8154], ["Mg", 0.9454, 0.8522, 0.5382], ["O", 0.8994, 0.0923, 0.7354], ["O", 0.0445, 0.9052, 0.6714], ["Mg", 0.1779, 0.587, 0.5132], ["Mg", 0.5027, 0.9288, 0.6393], ["Nb", 0.5221, 0.6908, 0.95], ["O", 0.8254, 0.9813, 0.4956], ["N", 0.3739, 0.2274, 0.7073], ["O", 0.985, 0.5481, 0.1366], ["O", 0.2103, 0.6069, 0.02], ["O", 0.0491, 0.1047, 0.0077], ["O", 0.5675, 0.9053, 0.4772]]}, "run_times": ["r²SCAN and HSE06 on the channel's crystal in our DFT code (4 atoms): 11 s on 16 vCPUs (Intel Xeon).", "melt, quench and vibrations of the glass with PET-MAD, 6 runs (123 atoms): 2,647 to 3,826 s each on 4 vCPUs (AMD EPYC).", "r²SCAN relaxation of the glass in our DFT code, 6 runs (123 atoms): 185 to 620 s each on 16 vCPUs (AMD EPYC).", "levels of the glass in our DFT code, once with HSE06 and twice with dielectric-dependent PBE0, 6 runs (123 atoms): 442 to 707 s each on 16 vCPUs (AMD EPYC, Intel Xeon).", "melt and quench of the insulator on the channel with PET-MAD, 10 runs (311 atoms): 907 to 1,998 s each on 16 vCPUs (AMD EPYC, Intel Xeon).", "r²SCAN relaxation of the stack in our DFT code, 10 runs (401 atoms): 403 to 1,127 s each on 16 vCPUs (AMD EPYC, Intel Xeon)."]}